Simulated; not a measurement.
{"formula": "FeP4", "space_group": "C2/c", "property": "dielectric response", "method": {"name": "r²SCAN perturbation theory, at 0 K", "program": "dft", "known_error": "In our tests against measurements, in r²SCAN, electronic permittivities over 5, in transition metals' compounds, were typically 16% too high (12 crystals), and static ones under 20 in those compounds were 13% off (10, mostly measured at room temperature)."}, "notes": ["In our tests on crystals that have gaps under 1.5 eV and no Pb or Bi, the electronic permittivity was up to 40% off.", "The indices and the reflectance, at normal incidence, hold well below the gap and above the vibrations, and the polarisability is by Clausius and Mossotti's relation. A single permittivity is a mean over directions, and the single index and the reflectance follow from the mean electronic permittivity. The principal indices are listed lowest first, and the birefringence is their spread.", "Tensors have x along a and y in the plane of a and b, and a Born tensor is that of the atom at its site's listed position, with a row for each direction of the field. An element's sites are numbered in the structure's order.", "The listed frequencies are harmonic, at Γ and transverse, with each degenerate set given once. Stability away from Γ wasn't calculated.", "The remaining notes are on the crystal's structure and ground state.", "The gap in r²SCAN is typically 20 to 30% too narrow, by our tests."], "caution": "Some of these results are doubtful; see the notes after them.", "structure": {"cell": {"a": 5.044, "b": 10.38, "c": 11.067, "beta": 91.23}, "sites": [["Fe", "4c", 0.25, 0.25, 0], ["Fe", "4e", 0, 0.576, 0.25], ["P", "8f", 0.0395, 0.407, 0.5498], ["P", "8f", 0.0605, 0.1032, 0.5241], ["P", "8f", 0.2009, 0.0721, 0.7161], ["P", "8f", 0.201, 0.2326, 0.2075]], "relaxed_in": "r²SCAN", "starting_structure": "a measured one from the Crystallography Open Database"}, "values": {"static_permittivity": 19.5, "electronic_permittivity": 16.1, "ionic_permittivity": 3.42, "refractive_index": 4.01, "principal_refractive_indices": [3.924, 3.961, 4.14], "birefringence": 0.216, "reflectance_below_the_gap": 0.361, "electronic_polarisability_Å3_per_formula_unit": 14.4, "static_permittivity_tensor": [[19.1, 0, -0.2], [0, 19.5, 0], [-0.2, 0, 19.9]], "electronic_permittivity_tensor": [[15.7, 0, -0.1], [0, 15.4, 0], [-0.1, 0, 17.1]], "born_charges_e": [{"site": "Fe1", "mean": -4.68, "tensor": [[-4.81, -0.67, -0.15], [-0.74, -5.5, -0.89], [0.03, -1.28, -3.73]]}, {"site": "Fe2", "mean": -4.79, "tensor": [[-4.9, 0, 0], [0, -5.34, 0], [-0.15, 0, -4.14]]}, {"site": "P1", "mean": 1.3, "tensor": [[1.17, -0.14, -0.01], [0.08, 1.4, -0.22], [-0.1, 0.01, 1.32]]}, {"site": "P2", "mean": 1.18, "tensor": [[1.17, -0.22, -0.13], [-0.44, 1.37, -0.05], [0.08, -0.2, 0.99]]}, {"site": "P3", "mean": 0.96, "tensor": [[1.11, -0.49, 0.15], [-0.52, 1.01, 0.04], [0.15, -0.16, 0.77]]}, {"site": "P4", "mean": 1.3, "tensor": [[1.41, 0.08, 0.07], [-0.21, 1.65, 0.05], [-0.06, 0.36, 0.85]]}], "infrared_active_frequencies_cm-1": [129, 130, 173, 189, 225, 236, 245, 246, 289, 291, 304, 314, 322, 330, 331, 344, 350, 351, 364, 374, 397, 404, 425, 429, 438, 439, 443, 474, 485, 533], "permittivity_that_each_adds": [0.0, 0.0, 0.01, 0.0, 0.0, 0.05, 0.17, 0.12, 0.25, 0.0, 0.04, 0.22, 0.12, 0.0, 0.06, 0.01, 0.32, 0.05, 0.61, 0.9, 0.26, 0.01, 0.01, 0.03, 0.04, 0.08, 0.0, 0.01, 0.03, 0.0], "other_optical_frequencies_cm-1": [130, 132, 225, 238, 263, 284, 300, 307, 320, 335, 342, 350, 354, 406, 408, 414, 428, 431, 432, 434, 445, 451, 464, 475, 502, 505, 533], "highest_polar_longitudinal_frequency_cm-1": 534}, "ground_state": {"method": "r²SCAN", "program": "dft", "energy_above_hull_meV_per_atom": 0, "magnetic_order": "none"}, "notes_on_the_results": {"notes": ["The k-mesh may be coarse for the vibrations. It wasn't refined further, since a small error in their forces would change the static permittivity by under 4%.", "The least direct gap is only 1.23 eV in r²SCAN, whose gaps are usually too narrow, so the electronic permittivity and the figures that grow with it may be too large. In our tests r²SCAN's ε∞ was 7% above measurement in GaAs, but 29% in Cu₂O, whose band edge has d states.", "Of the 3.42 that the ions add to the mean permittivity, 0.90 comes from the vibration at 374 cm⁻¹ (kinetic energy 60% Fe and 40% P), 0.61 from that at 364 cm⁻¹ (60% Fe and 40% P) and 0.32 from that at 350 cm⁻¹ (66% Fe and 34% P). The lowest vibration that adds 0.1 or more is at 245 cm⁻¹ (76% P and 24% Fe), and adds 0.17. The polar vibrations' mean frequency, weighted by what each adds and taken over inverse squares, is 339 cm⁻¹.", "The lowest optical vibration's kinetic energy is 70% P and 30% Fe, and the highest one's 100% P.", "The structure's symmetry forbids piezoelectricity."]}, "run_times": {"this_property": ["r²SCAN DFPT Γ-point phonons, permittivity and Born charges with their ground state (20 atoms, 80 k-points, further k-points of its own for the field's response): 8 s on one H100 GPU."]}}